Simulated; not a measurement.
{"formula": "Zr4Au2In5", "space_group": "P2/m", "property": "Bader charges", "method": {"name": "r²SCAN, with Bader's analysis of the density", "program": "our DFT code", "known_error": "In our tests on over 100 crystals, our DFT code's and VASP's mean charges of an element differed by 0.01 e in the median, and by about 0.3 e at most, in perchlorates, where our DFT code's match a calculation with all the electrons."}, "notes": ["Sites are numbered by element in the order of the structure's list, and are given only where an element's atoms differ by 0.05 e or more.", "A Bader charge is not an oxidation state: in a salt it's usually smaller, and in an alloy it also counts how the atoms share the space.", "Our own script averages the atoms' charges, and gives any maximum of the density on a bond between two like atoms of a non-metal or metalloid to those atoms.", "Electrons between the atoms, as in an electride, count as an atom's unless the density has a maximum there.", "The values leave out spin–orbit coupling."], "values": {"mean_charges_e": {"Zr": 1.22, "Au": -1.23, "In": -0.49}, "charges_of_unlike_sites_e": {"Zr1": 1.26, "Zr2": 1.18}, "mean_basin_volumes_Å3": {"Zr": 16.8, "Au": 23.1, "In": 24.2}}, "structure": {"cell": {"a": 7.581, "b": 3.156, "c": 9.846, "beta": 94.39}, "sites": [["Zr", "2m", 0.2339, 0, 0.5551], ["Zr", "2m", 0.3327, 0, 0.1176], ["Au", "2n", 0.438, 0.5, 0.3629], ["In", "1b", 0, 0.5, 0], ["In", "2n", 0.0594, 0.5, 0.3058], ["In", "2n", 0.3138, 0.5, 0.8396]], "relaxed_in": "r²SCAN", "starting_structure": "a calculated one from the Alexandria database"}, "ground_state": {"method": "r²SCAN", "program": "our DFT code", "energy_above_hull_meV_per_atom": 55, "magnetic_order": "none"}, "run_times": {"this_property": ["Our DFT code, r²SCAN single point with Bader charges (11 atoms, 400 k-points): 15 s on 16 vCPUs (AMD EPYC)."]}}